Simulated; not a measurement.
{"step": "Si3H8* → SiH3SiH2SiH2* + H*", "covered_by": "tmm*, 2 in the cell, or 2.1 a nm²", "abbreviations": {"tmm": "trimethylenemethane, C4H6"}, "face": "CsCl-type RuSi(110)", "about": "Part of a network of reactions for the thermal atomic layer deposition of RuSi on itself. The slab was cut from the crystal at rev-vdW-DF2's lattice (a = 2.931 Å), and is 6.3 Å thick, with its lowest 50% of atoms held and Ru and Si outermost. In rev-vdW-DF2 it had the lowest surface energy of 8 endings of 5 low-index faces that aren't polar, each in its smallest cell, at chemical potentials midway between those of the film's equilibria with its two neighbouring solids. In rev-vdW-DF2's tests of this slab with Cl, CO and an adatom, a finer k-mesh than the energies' moved an energy of adsorption by up to 0.03 eV (1.5%), a wider cell (where the site was the same) by 0.02 eV (1.1%), and more held layers by 0.04 eV (2.2%), where the percentages are of those energies' mean size. The film is taken to be this form of the crystal, though it may grow in another, or be amorphous.", "method": "Plane-wave PAW DFT in our DFT code. rev-vdW-DF2 made the structures and vibrations, from starts that learned potentials proposed, and r²SCAN+rVV10, optB88-vdW and RPBE are single points on those structures. optB88-vdW is close kin to rev-vdW-DF2, so their agreement shows little. RPBE has no dispersion, so it binds large fragments too weakly, to the slab and to each other. A star marks what is adsorbed. Energies are electronic, with no zero-point energy unless they say so. PET-MAD ran with D3 dispersion. The slab is Ru32Si32, with its lowest 32 atoms held, in a cell of 0.97 nm² by 25 Å, with a dipole correction. Its k-mesh is 2×2 shifted for structures and 3×3 for energies, which are extrapolated from a Gaussian smearing of 0.2 eV. Each energy had a search for lower electronic states. rev-vdW-DF2's also tested for a magnet, and the other methods have spin only where it found one. In a bond or a structure the slab's atoms are marked (s) and the layer's (l), and z is from the slab's highest atom under the layer alone. Atoms count as bonded within 1.22 times the sum of their covalent radii plus 0.1 Å, and hollows of different stacking aren't told apart. Wavenumbers are with the slab held still, so by the reduced mass the stretch of a bond to one of its atoms is too low, by up to about half where that atom is much the lighter. The layer is held still too, so the stretch of a heavy atom's bond to one of its light atoms can be several times too low. The layer's copies are spectators, and whatever the equation names is added to them. Every structure has that same count, which stay whole on the slab but are arranged anew, and its energy is taken against the layer alone, as its own search arranged it, which needn't be the lowest way. What is added can squeeze the spectators into the rest of a small cell, which can cost more than on a wide face at this coverage. Only a metal atom that is added, bare or in a complex, may bond to spectators, and not if one of its ligands is their like. Any other bond to one counts as another species, and so as another step. Whether such a layer would form, or last at a process's temperature, isn't tested here. Each reactant and product is at its lowest found, in a cell of its own with the whole layer. But Si3H8* was sought by landing the free molecule, so a lower form may lie behind a barrier. A path may pass through such a form, and the values still count from the given one.", "the_layer_alone_in_rev-vdW-DF2": {"copies_by_their_bonds": {"C to 1 Ru (×2); C to 1 Si": 2}}, "search": "The learned potential PET-MAD began 18 scans and 40 guesses with the bonds half made, tried tops in 64 further arrangements of the spectators, and refined the lowest. A further search put DFT's top on the clean face among the spectators. DFT tried only the lowest few paths, and a lower one may exist. Moves between sites, of the spectators too, are taken to be faster than the step.", "known_errors": ["Against 15 barriers of small molecules on Ru, Rh, Ir and NiAl, derived from measurements (three are those of functionals that match molecular beams, one of them RPBE), the mean absolute error was 0.41 eV (46% of the mean size) in rev-vdW-DF2, 0.50 (55%) in r²SCAN+rVV10, 0.35 (39%) in optB88-vdW and 0.16 (18%) in RPBE. On average rev-vdW-DF2 put the 7 from the gas 0.56 eV (77%) too low, the 5 splittings on the surface 0.29 eV (31%) too low and the 3 recombinations 0.28 eV (22%) too high. In rev-vdW-DF2, 29 differences between them of over 0.2 eV (0.87 on average) were 58% off, and 86% had the right sign. So rev-vdW-DF2 missed our pass mark (0.2 eV and 25%, with differences under 50% off and 85% right in sign). RPBE met it. Trends between faces are barely tested. No measured case had a halogen, a precursor or a large ligand, or was on Mo or a silicide.", "That check is of clean faces. Among spectators only two values were checked, water's binding among O on Ru and CO's barrier to burning among O on Rh (with 0.44 of a layer, against the measured 0.5), and the mean absolute error was 0.18 eV (20% of the mean size) in rev-vdW-DF2, 0.33 (37%) in r²SCAN+rVV10, 0.18 (21%) in optB88-vdW and 0.27 (30%) in RPBE. These are too few for a pass.", "A lower arrangement may exist. A fragment that is no step's reactant has seldom had such a start.", "Of 161 random states and tops on covered faces, a search twice as long from another seed found one lower by over 0.1 eV for 29 (18%), by 1.12 eV at most, and only a higher one for 25. It found one for 1 of the 2 that had none.", "In 14 random cases with no spin in the narrower cells, VASP's r²SCAN+rVV10 gave the saddles' heights over their two ends within 0.008 eV of this program's on average (1.0% of their mean size), and 0.04 eV at worst."], "outcome": "The top is a saddle that was converged on DFT's forces, with a negative curvature along its mode. DFT relaxations from its two sides gave the structures before and after it. Those could stop at 0.05 eV/Å, so either may be a shelf and no true minimum.", "top_above_the_reactants_eV": {"covered": {"rev-vdW-DF2": 1.16, "r²SCAN+rVV10": 1.22, "optB88-vdW": 1.19, "RPBE": 1.31, "range": "0.15 eV, 12% of their mean size (0.06 eV without RPBE)"}, "clean": {"r²SCAN+rVV10": 0.78, "optB88-vdW": 0.65, "RPBE": 0.78}}, "top_above_the_free_molecule_eV": {"covered": {"rev-vdW-DF2": -2.44, "r²SCAN+rVV10": -2.71, "optB88-vdW": -2.11, "RPBE": -0.27, "range": "2.44 eV, 130% of their mean size (0.60 eV without RPBE)", "signs": "agree"}, "clean": {"rev-vdW-DF2": -3.13, "r²SCAN+rVV10": -3.46, "optB88-vdW": -2.83, "RPBE": -1.58}}, "top_above_the_products_eV": {"covered": {"rev-vdW-DF2": 1.36, "r²SCAN+rVV10": 1.37, "optB88-vdW": 1.45, "RPBE": 1.55, "range": "0.19 eV, 13% of their mean size (0.09 eV without RPBE)"}, "clean": {"r²SCAN+rVV10": 0.56, "optB88-vdW": 0.49, "RPBE": 0.63}}, "reaction_energy_eV": {"covered": {"rev-vdW-DF2": -0.2, "r²SCAN+rVV10": -0.15, "optB88-vdW": -0.26, "RPBE": -0.24, "range": "0.11 eV, 52% of their mean size (0.11 eV without RPBE)", "signs": "agree"}}, "rise_of_the_top_from_the_clean_face_eV": {"optB88-vdW": 0.72, "RPBE": 1.31, "signs": "agree"}, "entrance": "PET-MAD pressed the molecule through the layer onto the slab and lifted it off in several ways, and DFT relaxed only the highest point of the lowest one or two, with the height of its centre held and springs that keep its bonds from stretching far, which can raise it. A point whose layer then moved by over 0.8 Å is passed over, so the easiest way in may be lower. It lay 4.1 Å from the slab, and at -0.31 eV against the free molecule in rev-vdW-DF2. So no clear barrier over the gas was seen, but the potential may hide one further in. The layer moved by up to 0.6 Å in that relaxation, so a point further in may lie higher.", "rates": {"about": "By transition-state theory, at kT/h over the highest in free energy of the top and the two sides, with no tunnelling, diffusion or count of equivalent paths. Where two fragments meet, a constant is per site, and is to be multiplied by both coverages. The adsorbate's atoms vibrate harmonically on a rigid slab, with imaginary modes and those under 50 cm⁻¹ raised to that, which understates the entropy of what is loosely bound. They leave out the layer's own vibrations and the entropy of its arrangements.", "°C": [200, 300, 400], "forward": {"rev-vdW-DF2_zero_point_change_to_the_top_eV": -0.04, "rev-vdW-DF2_prefactor_over_the_top_at_300_°C_per_s": "2.7e+12", "log10_rate_constant_per_s": {"rev-vdW-DF2": [0.5, 2.6, 4.1], "r²SCAN+rVV10": [-0.1, 2.1, 3.6], "optB88-vdW": [0.1, 2.3, 3.8], "RPBE": [-1.1, 1.3, 3.0], "range": [1.6, 1.3, 1.1], "range_without_RPBE": [0.6, 0.5, 0.5]}}, "backward": {"rev-vdW-DF2_zero_point_change_to_the_top_eV": 0.02, "rev-vdW-DF2_prefactor_over_the_top_at_300_°C_per_s": "1.1e+12", "log10_rate_constant_per_s": {"rev-vdW-DF2": [-2.6, -0.1, 1.7], "r²SCAN+rVV10": [-2.8, -0.2, 1.6], "optB88-vdW": [-3.6, -0.9, 1.0], "RPBE": [-4.6, -1.7, 0.3], "range": [2.0, 1.6, 1.4], "range_without_RPBE": [1.0, 0.8, 0.7]}}, "from_the_gas": {"about": "Of an ideal gas that is trapped at every collision, and then either leaves or takes this step, on 15 sites a nm². It assumes a free way to where the path begins, which may be a ready hole in the layer, so the real chance may be orders of magnitude lower.", "collisions_per_site_and_s_at_10_Pa": [8400.0, 7600.0, 7000.0], "log10_chance_per_collision_if_the_way_in_is_free": {"rev-vdW-DF2": [0.0, 0.0, 0.0], "r²SCAN+rVV10": [0.0, 0.0, 0.0], "optB88-vdW": [0.0, 0.0, 0.0], "RPBE": [-5.6, -6.0, -6.3], "range": [5.6, 6.0, 6.3], "range_without_RPBE": [0.0, 0.0, 0.0]}}}, "in_rev-vdW-DF2": {"apart": {"Si3H8*": "Si to 2 Ru (×3); H to 1 Ru (×2)", "H*": "H to 1 Ru", "SiH3SiH2SiH2*": "Si to 2 Ru (×3); H to 1 Ru"}, "along_the_path": {"before": {"eV_against_the_top_on_the_structures_mesh": -1.16, "parting_Si1–H3_Å": 1.5, "bonded": "Si to 2 Ru (×3); H to 1 Ru (×2)"}, "top": {"eV_against_the_top_on_the_structures_mesh": 0.0, "parting_Si1–H3_Å": 2.12, "bonded": "Si to 2 Ru and 2 Si; H to 1 Si; H to 1 Ru (×2); Si to 2 Ru and 1 Si; Si to 2 Ru"}, "after": {"eV_against_the_top_on_the_structures_mesh": -0.37, "parting_Si1–H3_Å": 2.84, "bonded": "Si to 2 Ru and 1 Si; H to 1 Si; H to 1 Ru (×2); Si to 2 Ru (×2)"}}, "at_the_top": {"bonds_to_the_slab_Å": {"Si1–Ru(s)": [2.27, 2.42], "Si1–Si(s)": [2.65, 2.66], "H3–Si(s)": [1.59], "H4–Ru(s)": [1.72], "Si5–Ru(s)": [2.4, 2.44], "Si5–Si(s)": [2.91], "Si8–Ru(s)": [2.39, 2.55], "H9–Ru(s)": [1.73]}, "own_bonds_Å": {"Si1–H2": 1.5, "Si1–H4": 1.68, "Si1–Si5": 2.88, "Si5–H6": 1.5, "Si5–H7": 1.5, "Si5–Si8": 2.84, "Si8–H9": 1.68, "Si8–H10": 1.5, "Si8–H11": 1.5}, "bader_charge_e": 0.15, "bader_charges_e": {"Si1": 1.48, "Si5": 1.57, "Si8": 1.84}, "work_function_eV": {"the_layer_alone": 4.26, "with_it": 4.24}, "wavenumbers_cm-1": "182i 121 164 198 245 275 316 328 378 419 478 528 545 561 614 633 646 669 691 714 838 948 987 1159 1232 1579 1624 1649 2074 2083 2086 2103 2124", "to_the_nearest_spectators_Å": ["H7–H(l) 2.06", "Si1–H(l) 2.62"], "structure_Å": "Si1 0.00 0.00 1.43; H2 -0.25 0.15 2.90; H3 1.68 -1.24 1.82; H4 -0.73 -1.51 1.34; Si5 1.86 2.19 1.66; H6 2.79 1.46 2.58; H7 0.89 2.78 2.65; Si8 3.43 4.56 1.72; H9 4.38 5.91 1.40; H10 2.50 5.31 2.64; H11 4.41 3.92 2.65; Si(s) -1.64 1.19 -0.30; Si(s) 1.92 -1.40 0.26; Ru(s) -0.53 -1.52 -0.37; Ru(s) 1.02 1.03 -0.31; Si(s) 3.51 1.06 -0.46; Ru(s) 2.61 3.46 -0.23; Ru(s) 4.37 5.76 -0.32; H(l) -1.09 2.85 2.12; H(l) -2.42 -0.54 2.28"}}, "doubts": ["Some of these results are doubtful; see the notes after them."], "notes_on_the_results": {"doubts": ["On PET-MAD 20 of 56 starts of Si3H8* broke up, so it may split where it reaches the slab, as most of those starts put it in a ready hole in the layer. Its state is only the lowest that stayed whole.", "On PET-MAD 82 of 112 starts of Si3H8* on the clean face broke up, so it may split as it lands. Its state is only the lowest that stayed whole.", "SiH3SiH2SiH2*, with the layer, moves an atom of the slab by about 0.77 Å, so it doesn't simply lie on the face as that was cut.", "The clean face's top moves an atom of the slab by 0.83 Å, so it doesn't simply lie on the face as that was cut."]}, "run_times": ["a search for a fragment's layers with the learned potential PET-MAD (124 atoms): 1,858 s on 16 vCPUs (AMD EPYC).", "anneals by molecular dynamics, and relaxations with a learned potential, and not DFT (84 atoms): 142 s on one shared H100.", "relaxations with a learned potential, and not DFT (84 atoms): 1 s on one shared H100.", "rev-vdW-DF2 relaxation of a slab in our DFT code, 5 runs (84 atoms): 88 to 163 s each on 16 vCPUs (AMD EPYC, Intel Xeon).", "rev-vdW-DF2 single point on a slab in our DFT code, with a search for lower electronic states, 3 runs (84 to 95 atoms): 30 to 460 s each on 16 vCPUs (AMD EPYC, Intel Xeon).", "a search for a fragment's poses with the learned potential PET-MAD (75 atoms): 944 s on 16 vCPUs (AMD EPYC).", "a search for a step's saddles with the learned potential PET-MAD, 3 runs (75 to 95 atoms): 584 to 1,845 s each on 16 vCPUs (AMD EPYC).", "a search for a fragment's poses among spectators with the learned potential PET-MAD (95 atoms): 810 s on 16 vCPUs (AMD EPYC).", "rev-vdW-DF2 search for a saddle and its ends in our DFT code, with the learned potential PET-MAD choosing the steps, 2 runs (95 atoms): 302 to 517 s each on 16 vCPUs (AMD EPYC).", "r²SCAN+rVV10 single point on a slab in our DFT code, with a search for lower electronic states, 2 runs (84 to 95 atoms): 108 to 154 s each on 16 vCPUs (AMD EPYC).", "optB88-vdW single point on a slab in our DFT code, with a search for lower electronic states, 2 runs (84 to 95 atoms): 45 to 132 s each on 16 vCPUs (AMD EPYC, Intel Xeon).", "RPBE single point on a slab in our DFT code, with a search for lower electronic states, 2 runs (84 to 95 atoms): 41 to 75 s each on 16 vCPUs (AMD EPYC, Intel Xeon).", "rev-vdW-DF2 force constants of an adsorbate by finite differences in our DFT code, 2 runs (95 atoms): 383 to 872 s each on 16 vCPUs (AMD EPYC, Intel Xeon)."]}